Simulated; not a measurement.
{"formula": "Sr2Pd5In3", "space_group": "Ibam", "property": "orbital make-up of the electronic states", "method": {"name": "r²SCAN, with Löwdin's projections of the states", "program": "our DFT code", "known_error": "In our tests on 61 crystals, our DFT code and VASP agreed within 0.05 eV on a centre and 1 point on a share nine times in ten, but another choice of orbitals often changes a share by 10 to 60% of itself, and typically moves a centre by 0.1 eV, or by 0.3 for an early metal's d and 0.7 for a metal's p."}, "notes": ["Our DFT code projects the states on free atoms' orbitals, made orthogonal by Löwdin's method, and our own script averages over energy, so counts and shares are approximate.", "A shell's centre is the mean energy of the middle 80% of its filled states, over all its element's atoms, and its marks are the means around their 10% and 90% points. Its count includes its share of the bonds, so a formally empty shell has one too.", "Energies are from the Fermi level, and states are counted down to −12 eV, or −17 for In 5s and In 5p. A shell may have gaps between its marks, so its centre is a mean and needn't be a level. Weight in a distant band can pull a mark far out, and the centre too.", "Densities of states are of both spins, and are converged to about 5%, except beside narrow peaks and in dips. Those at the Fermi level are averaged over about 0.1 eV, so beside a steep edge they take in its tail.", "The rest of the states lies in shells that aren't named, such as most elements' outer s, or in no orbital, as between the atoms. Most metals' empty p shells aren't projected on, so their neighbours' counts and shares take in part of that weight.", "The empty d shell of Sr is projected on for the shares, and not for the counts.", "The d shell of Sr is wide enough to take in part of the neighbours' states, so its weight at the Fermi level can be too high.", "These states are calculated without spin–orbit coupling, which would split In 5p."], "structure": {"cell": {"a": 10.999, "b": 13.133, "c": 6.188}, "sites": [["Sr", "8j", 0.2354, 0.1275, 0], ["Pd", "4a", 0, 0, 0.25], ["Pd", "8g", 0, 0.2877, 0.25], ["Pd", "8j", 0.1635, 0.3909, 0], ["In", "4b", 0.5, 0, 0.25], ["In", "8j", 0.0979, 0.8573, 0]], "relaxed_in": "r²SCAN", "starting_structure": "a calculated one from the Alexandria database"}, "values": {"filled_shells": {"Pd 4d": {"electrons_per_atom": 9.5, "centre_eV": -2.81, "lower_mark_eV": -3.9, "upper_mark_eV": -1.5}, "In 5s": {"electrons_per_atom": 1.3, "centre_eV": -5.77, "lower_mark_eV": -7.5, "upper_mark_eV": -1.3}, "In 5p": {"electrons_per_atom": 2.2, "centre_eV": -2.61, "lower_mark_eV": -4.9, "upper_mark_eV": -0.4}}, "states_at_the_fermi_level_per_eV_per_atom": 0.44, "mean_states_per_eV_per_atom_in_ranges_from_the_fermi_level": {"−1.5 to 0 eV": 0.52, "−0.3 to 0 eV": 0.39, "0 to 0.3 eV": 0.49, "0 to 1.5 eV": 0.45}, "shares_at_the_fermi_level_percent": {"In 5p": 39, "Pd 4d": 29, "Sr 4d": 14, "In 5s": 5, "the rest": 12}, "states_at_the_fermi_level_per_eV_per_atom_of_its_element": {"Sr 4d": 0.31, "Pd 4d": 0.26, "In 5s": 0.078, "In 5p": 0.58}}, "ground_state": {"method": "r²SCAN", "program": "our DFT code", "energy_above_hull_meV_per_atom": 82, "magnetic_order": "none"}, "notes_on_the_results": {"notes": ["Within 1.5 eV of the Fermi level the density of states, per eV and atom and averaged over about 0.1 eV, is highest (1.18) at the lower end of that range. Within 1.5 eV of the Fermi level it is lowest (0.36) at −0.95 eV."]}, "run_times": {"this_property": ["Our DFT code, r²SCAN single point with density of states, 2 runs (20 atoms, 7×7×7 k-mesh, 12×12×12 k-mesh for the density of states): 4.0 to 4.3 min each on 16 vCPUs (Intel Xeon).", "Of these, the runs added for the analysis of the shells (methods run: r²SCAN) used 68 vCPU-minutes.", "Of these, the runs added for the analysis of the Fermi level (methods run: r²SCAN) used 64 vCPU-minutes.", "A calculation may also rest on runs that weren't added for it."]}}